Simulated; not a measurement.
{"formula": "LaCr(PO4)2", "space_group": "P-3", "property": "dielectric response", "method": {"name": "r²SCAN+U (U = 1 eV on Cr) finite displacements for the vibrations and the Born charges, by forces and Berry phases, and HSE06 perturbation theory for the electronic permittivity, at 0 K, in its magnetic order", "program": "dft", "known_error": "In our tests of this method on magnetic insulators in which HSE06 gave a value, most of them with a U, the electronic permittivity was typically 5% from the measured one (12 crystals, whose mean errors reached 10%), and the static one typically 7% (15, many measured at room temperature, whose mean errors reached 21%)."}, "notes": ["Perturbation theory here doesn't take r²SCAN with spin, so the electronic permittivity is HSE06's, on the same structure.", "The indices and the reflectance, at normal incidence, hold well below the gap and above the vibrations, and the polarisability is by Clausius and Mossotti's relation. A single permittivity is a mean over directions, and the single index and the reflectance follow from the mean electronic permittivity. The principal indices are listed lowest first, and the birefringence is their spread.", "Tensors have x along a and y in the plane of a and b, and a Born tensor is that of the atom at its site's listed position, with a row for each direction of the field. An element's sites are numbered in the structure's order.", "The listed frequencies are harmonic, at Γ and transverse, with each degenerate set given once. Stability away from Γ wasn't calculated.", "The remaining notes are on the crystal's structure and ground state.", "In our tests on oxides, the gap in r²SCAN with a U missed measured ones by 0.5 eV on average, and was about as often too wide as too narrow.", "r²SCAN+U can choose the wrong magnetic order, or give one to a crystal that really has none."], "caution": "The crystal's structure or ground state is in some doubt; see the notes after the results.", "structure": {"cell": {"a": 4.886, "c": 6.914}, "sites": [["La", "1a", 0, 0, 0], ["Cr", "1b", 0, 0, 0.5], ["P", "2d", "1/3", "2/3", 0.2526], ["O", "2d", "1/3", "2/3", 0.0306], ["O", "6g", 0.0743, 0.3374, 0.3174]], "relaxed_in": "r²SCAN+U (U = 1 eV on Cr)", "starting_structure": "a calculated one from the Alexandria database"}, "values": {"static_permittivity": 19.0, "electronic_permittivity": 3.31, "ionic_permittivity": 15.6, "refractive_index": 1.82, "principal_refractive_indices": [1.815, 1.815, 1.829], "birefringence": 0.014, "reflectance_below_the_gap": 0.085, "electronic_polarisability_Å3_per_formula_unit": 14.9, "static_permittivity_tensor": [[23.8, 0, 0], [0, 23.8, 0], [0, 0, 9.26]], "electronic_permittivity_tensor": [[3.29, 0, 0], [0, 3.29, 0], [0, 0, 3.35]], "born_charges_e": [{"site": "La", "mean": 4.22, "tensor": [[4.09, 0.09, 0], [-0.09, 4.09, 0], [0, 0, 4.5]]}, {"site": "Cr", "mean": 3.52, "tensor": [[3.29, 0.32, 0], [-0.32, 3.29, 0], [0, 0, 3.99]]}, {"site": "P", "mean": 3.8, "tensor": [[4.15, -0.64, 0], [0.64, 4.15, 0], [0, 0, 3.1]]}, {"site": "O1", "mean": -1.88, "tensor": [[-1.81, 0.09, 0], [-0.09, -1.81, 0], [0, 0, -2.03]]}, {"site": "O2", "mean": -1.93, "tensor": [[-1.04, -0.01, 0.01], [-0.24, -2.97, 0.59], [0.07, 0.61, -1.77]]}], "infrared_active_frequencies_cm-1": [71, 163, 173, 257, 327, 432, 444, 536, 611, 1010, 1029, 1035], "permittivity_that_each_adds": [11.5, 0.1, 1.39, 0.02, 1.28, 0.13, 0.16, 0.22, 0.13, 0.01, 0.57, 0.18], "other_optical_frequencies_cm-1": [146, 207, 279, 327, 442, 575, 603, 1008, 1053, 1107], "highest_polar_longitudinal_frequency_cm-1": 1169}, "ground_state": {"method": "r²SCAN+U", "program": "dft", "energy_above_hull_meV_per_atom": 21, "magnetic_order": "ferromagnetic", "kind_of_order_is_decided_in_this_method": false}, "notes_on_the_results": {"notes": ["Of the 15.6 that the ions add to the mean permittivity, 11.5 comes from the vibration at 71 cm⁻¹ (kinetic energy 56% La and 30% O), 1.39 from that at 173 cm⁻¹ (59% La, 27% O and 13% P) and 1.28 from that at 327 cm⁻¹ (53% Cr and 46% O). The polar vibrations' mean frequency, weighted by what each adds and taken over inverse squares, is 81 cm⁻¹.", "The lowest optical vibration's kinetic energy is 56% La and 30% O, and the highest one's 63% O and 37% P.", "The structure's symmetry forbids piezoelectricity.", "For comparison, the crystal was relaxed again and calculated wholly in PBEsol, with a U of 2.8 eV on Cr. Its volume there is 1.0% smaller. Its gap on the k-mesh is then 3.28 eV. That gives a mean electronic permittivity of 3.84 and a static one of 24.0, with the lowest vibration at 62 cm⁻¹. That relaxation, and any run in PBEsol with phonons or Berry phases, count in this record's times, but not in its values.", "The remaining notes are on the crystal's structure and ground state.", "The magnetic order is undecided, since the lowest states are too close to rank with confidence.", "The gap depends on the order: in r²SCAN+U and on the same k-points, another state, with opposed spins and no net moment, has a gap that is 0.13 eV wider."]}, "run_times": {"this_property": ["r²SCAN+U finite-difference Γ-point phonons with their ground state (12 atoms, 81 k-points, spin-polarised): 70 s on 16 vCPUs (Intel Xeon).", "r²SCAN+U single point with Berry-phase polarisation (12 atoms, 100 k-points, spin-polarised): 20 s on 4 vCPUs (Intel Xeon).", "r²SCAN+U single point with Berry-phase polarisation, 12 runs (12 atoms, 100 k-points, spin-polarised): 9 to 16 s each on 16 vCPUs, summing to 2.3 min.", "HSE06 single point (12 atoms, 18 k-points, spin-polarised): 11 s on 16 vCPUs (AMD EPYC).", "HSE06 DFPT permittivity and Born charges with their ground state (12 atoms, 18 k-points, further k-points of its own for the field's response, spin-polarised): 66 s on 16 vCPUs (AMD EPYC).", "PBEsol+U single point, 2 runs (12 atoms, spin-polarised): 10 s (288 k-points) and 18 s (81 k-points) on 4 vCPUs.", "PBEsol+U relaxation (12 atoms, 81 k-points, spin-polarised, 7 steps): 18 s on 4 vCPUs (AMD EPYC).", "PBEsol+U single point with band energies, 2 runs (12 atoms, 288 k-points, spin-polarised): 9 s (bands at 91 k-points) and 13 s (bands at 67 k-points) on 16 vCPUs (AMD EPYC).", "PBEsol+U single point with band energies (12 atoms, 288 k-points, bands at 15 k-points, spin-polarised): 17 s on 4 vCPUs (AMD EPYC).", "PBEsol+U DFPT Γ-point phonons, permittivity and Born charges with their ground state (12 atoms, 81 k-points, further k-points of its own for the field's response, spin-polarised): 30 s on 16 vCPUs (AMD EPYC).", "Together these used 96 vCPU-minutes."]}}